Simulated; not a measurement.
{"formula": "Ba2PdO3", "space_group": "Immm", "property": "surface energy and band edges", "of": {"face": "(1 1 0)", "termination": "half a plane of O, with Ba2PdO2 at 1.40 Å beneath it as cut"}, "method": {"name": "r²SCAN on a slab, with HSE06 for the band edges that are marked so", "program": "dft", "known_error": "In our tests on ten faces, ionisation energies were on average 0.4 eV off in HSE06 and 0.8 in r²SCAN, and up to 1.1 and 1.7 too low (MgO), and seven faces' affinities 0.3 and 0.4 eV off on average, and up to 0.9 and 1.2; the surface energy is untested."}, "notes": ["The band edges given are the crystal's own.", "The surface stress is rough: in our test on one face of a metal, it went from 0.8 to 1.9 N/m with the mesh and the thickness.", "The cut leaves half of one plane on each side, and a face that ends in a whole plane can have very different values.", "The cut breaks 16.0 Ba–O (2.73 to 2.81 Å) and 2.7 Pd–O (2.05 Å) bonds per nm², for the two new faces together.", "The slab is bare and stoichiometric. A learned potential (PET-OMat) chose its cut and starting positions, from which r²SCAN relaxed it, with its middle held. A reconstruction may have been missed."], "caution": "Some of these results are doubtful; see the notes after them.", "values": {"surface_energy_J_per_m2": 0.87, "ionisation_energy_eV": 3.59, "electron_affinity_eV": 3.3, "ionisation_energy_hse06_eV": 4.38, "electron_affinity_hse06_eV": 2.7, "work_function_eV": 3.5, "gap_at_face_eV": 0.0, "tensile_surface_stress_averaged_over_directions_N_per_m": 0.6, "outer_atoms_move_out_from_slab_middle_A": {"O": -0.35}}, "structure": {"cell": {"a": 3.847, "b": 4.102, "c": 13.313}, "sites": [["Ba", "4i", 0, 0, 0.3546], ["Pd", "2a", 0, 0, 0], ["O", "2d", 0.5, 0, 0.5], ["O", "4i", 0, 0, 0.1546]], "relaxed_in": "r²SCAN", "starting_structure": "a measured one from the Crystallography Open Database", "slab": {"atoms": 84, "thickness_A": 19.6, "surface_cell": {"a": 5.62, "b": 13.31, "gamma": 90.0}}}, "ground_state": {"method": "r²SCAN", "program": "dft", "energy_above_hull_meV_per_atom": 0, "magnetic_order": "none"}, "notes_on_the_results": {"notes": ["The face has states of its own at the Fermi level. Moments or a larger reconstruction could open a gap and lower the energy.", "HSE06 was run on a mesh that is coarse for a slab with no gap, so its band edges are less sure.", "Another cut of this face gives 0.89 J/m², as the mean of its two sides.", "The remaining notes are on the crystal's structure and ground state.", "In r²SCAN, a gap as narrow as this crystal's is often half the real one, or less."]}, "run_times": {"this_property": ["The learned potential PET-OMat, first guess at the structure, which DFT may not use (6 atoms): 8 s on 4 vCPUs (Intel Xeon).", "The learned potential PET-OMat, screening and relaxations of candidate slabs, 3 runs (at most 128 atoms): from 24 s (1 face) to 2.8 min (12 faces) on 16 vCPUs, summing to 3.7 min.", "r²SCAN relaxation in a fixed cell (12 atoms, 36 k-points, cell with vacuum, 4 steps): 19 s on 4 vCPUs (AMD EPYC).", "r²SCAN relaxation in a fixed cell, 9 runs (cell with vacuum): from 15 s (18 atoms, 36 k-points, 4 steps) to 1.9 min (84 atoms, 21 k-points, 5 steps) on 16 vCPUs (AMD EPYC), summing to 9.1 min.", "r²SCAN single point, 7 runs: from 9 s (12 atoms, 20 k-points, cell with vacuum) to 24 s (24 atoms, 16 k-points, cell with vacuum) on 4 vCPUs (AMD EPYC), summing to 1.9 min.", "r²SCAN single point, 12 runs: from 15 s (6 atoms, 2,400 k-points) to 3.0 min (84 atoms, 50 k-points, cell with vacuum) on 16 vCPUs (AMD EPYC), summing to 13 min.", "r²SCAN single point with band energies, 3 runs (cell with vacuum): from 18 s (18 atoms, 56 k-points, bands at 39 k-points) to 3.2 min (84 atoms, 50 k-points, bands at 18 k-points) on 16 vCPUs (AMD EPYC), summing to 4.3 min.", "r²SCAN single point with band energies, 2 runs (6 atoms, bands at 1 k-point): 7 s (147 k-points) and 7 s (243 k-points) on 4 vCPUs (AMD EPYC).", "HSE06 single point with band energies (6 atoms, 147 k-points, bands at 4 k-points): 14 s on 16 vCPUs (AMD EPYC).", "HSE06 single point, 3 runs (cell with vacuum): from 55 s (12 atoms, 20 k-points) to 40 min (30 atoms, 16 k-points) on 16 vCPUs (AMD EPYC), summing to 47 min.", "HSE06 single point (60 atoms, 8 k-points, cell with vacuum): 91 min on 32 vCPUs (AMD EPYC).", "Together these used 69 vCPU-hours.", "These runs were for 4 cuts of its faces together."]}}